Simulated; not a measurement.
{"formula": "LaPdIrO6", "space_group": "P-31c", "property": "band gap and magnetic moments under pressure", "method": {"name": "r²SCAN, from cells of slightly less and more volume with the shape and atoms relaxed, at 0 K", "program": "dft", "known_error": "In our tests of r²SCAN on nine mostly stiff crystals without moments, the gap's dE/d ln V was on average 1.0 eV from the measured one and its dE/dP 7 meV per GPa, though a soft crystal's error per GPa can be many times that, and those tests say nothing of a magnet's slopes."}, "notes": ["The remaining notes are on the crystal's structure and ground state.", "The ground state's two gaps alone don't show whether spin–orbit coupling has inverted the bands.", "With spin–orbit coupling a gap in r²SCAN is usually too narrow, unless the bands are inverted, so it needn't be nearer the real one than the gap without.", "The magnetic orders were compared without spin–orbit coupling, which is strong on Ir, and can change which is lowest.", "r²SCAN can choose the wrong magnetic order, or give one to a crystal that really has none."], "caution": "Some of these results are doubtful; see the notes after them.", "structure": {"cell": {"a": 5.227, "c": 10.296}, "sites": [["La", "2b", 0, 0, 0], ["Pd", "2c", "1/3", "2/3", 0.25], ["Ir", "2d", "2/3", "1/3", 0.25], ["O", "12i", 0.006, 0.3711, 0.6451]], "relaxed_in": "r²SCAN", "starting_structure": "a calculated one from the Alexandria database"}, "values": {"gap_slope_with_pressure_meV_per_GPa": 0.0, "gap_slope_with_log_volume_eV": -0.01, "least_direct_gap_slope_with_log_volume_eV": -0.99, "log_moment_slope_with_log_volume": 0.27, "hydrostatic_bulk_modulus_GPa": 142}, "ground_state": {"method": "r²SCAN", "program": "dft", "energy_above_hull_meV_per_atom": 19, "band_gap_eV": 0.39, "band_gap_with_spin_orbit_eV": 0.1, "magnetic_order": "antiferromagnetic"}, "notes_on_the_results": {"notes": ["With 1% less and more volume (steps of 0.01 in ln V), and the shape and atoms relaxed, in the same magnetic order, the pressure changes by +1.45 and −1.39 GPa, which is a bulk modulus of 142 GPa. Each 1% of volume changes a by 0.21% and c by 0.59%.", "The r²SCAN gap changes by 0 meV when squeezed and by 0 meV when stretched, so dE/d ln V is −0.01 eV and dE/dP is 0.0 meV per GPa.", "The least direct gap changes by +10 meV when squeezed and by −10 meV when stretched, so its dE/d ln V is −0.99 eV and its dE/dP is 6.9 meV per GPa.", "The integral of the spin density's size, which is 0.23 μB per atom, changes by −0.27% when squeezed and by +0.26% when stretched, so d ln m/d ln V is 0.27.", "A slope of under 1 eV in the volume is within the method's error, so even its sign is unsure.", "Spin–orbit coupling more than halves the gap in r²SCAN, so these values, which leave it out, may be far off.", "The remaining notes are on the crystal's structure and ground state.", "Without a U, the gap in r²SCAN of a compound with moments on an open d shell can be several times too narrow."]}, "run_times": {"this_property": ["r²SCAN relaxation in a fixed cell, 5 runs (18 atoms, 196 k-points, spin-polarised): from 14 s (1 step) to 45 s (4 steps) on 16 vCPUs (AMD EPYC), summing to 2.6 min.", "r²SCAN single point with band energies, 3 runs (18 atoms, 196 k-points, bands at 31 k-points, spin-polarised): 19 to 24 s each on 16 vCPUs (AMD EPYC), summing to 64 s.", "Together these used 59 vCPU-minutes."]}}